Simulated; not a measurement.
{"formula": "Ba2GeO4", "space_group": "P2_1/c", "property": "point defect", "of": {"defect": "Ho on Ba's site", "site": ["Ba", "4e", 0.0355, -0.0012, 0.3028]}, "method": {"name": "r²SCAN supercell at one k-point, searched from several starting structures in PBEsol, corrected for its size, and set against HSE06's band edges, with the 4f electrons of Ho held in the core, as many as Ho³⁺ has", "program": "VASP 6.6.1, with our DFT code for the band edges and the permittivity, and pydefect 0.10.1 for the correction", "known_error": "This sort of defect wasn't checked systematically, but donors' levels deeper than 0.1 eV were 0.4 eV from measured ones on average, and anion vacancies' 0.6 eV; any level at which the 4f shell of Ho gains or loses an electron is missing, and so is any charge that needs one; formation energies were 0.5 eV off for Schottky and Frenkel pairs, nearly all in halides, and a like calculation of neutral oxygen vacancies was 0.8 eV off."}, "notes": ["This Ho has its usual valence at a charge of +1, so at −1 the last electrons may be trapped on the host's atoms beside it. Only the nearest neighbours are listed, so longer bonds may be left out. HSE06 often makes so wide a gap too narrow, by a few tenths of an eV or, in the widest, by over 2 eV, so levels may lie further from one edge or both than is given, and one just inside the true gap may be missed. The edges' error also passes into the formation energies of charged states, and of those with a shallow or localised carrier.", "The remaining notes are on the crystal's structure and ground state.", "The gap in r²SCAN is typically 20 to 30% too narrow, by our tests."], "caution": "Some of these results are doubtful; see the notes after them.", "values": {"host_band_gap_eV": 5.83, "stable_charges": [1, -1], "transition_levels": [{"charges": "+1/-1", "above_valence_band_eV": 4.16, "below_conduction_band_eV": 1.66}], "formation_energy_with_fermi_level_at_valence_band_top_eV": {"+1": -2.84, "-1": 5.49}, "formation_energy_with_fermi_level_in_mid_gap_eV": 0.08, "growth_for_these_energies": {"favours_the_defect": "most", "chemical_potentials_from_elements_at_0_K_eV": {"Ho": -5.38, "Ba": -3.5}, "in_equilibrium_with": ["elemental Ge", "solid Ho₄GeO₈ (structure by analogy)"]}}, "structure": {"cell": {"a": 6.01, "b": 7.61, "c": 11.832, "beta": 118.13}, "sites": [["Ba", "4e", 0.0355, -0.0012, 0.3028], ["Ba", "4e", 0.3192, 0.658, 0.5793], ["Ge", "4e", 0.336, 0.2209, 0.5805], ["O", "4e", 0.1459, 0.1805, 0.1399], ["O", "4e", 0.231, 0.1826, 0.9269], ["O", "4e", 0.299, 0.5074, 0.073], ["O", "4e", 0.3457, 0.7222, 0.3249]], "relaxed_in": "r²SCAN", "starting_structure": "a calculated one from the Alexandria database"}, "ground_state": {"method": "r²SCAN", "program": "our DFT code", "energy_above_hull_meV_per_atom": 0, "magnetic_order": "none"}, "notes_on_the_results": {"notes": ["Charges from +1 to −1 were calculated, in a supercell of 56 atoms whose images lie 9.7 Å apart. There, at one mean-value k-point, away from Γ, VASP relaxed 13 defect structures with PBEsol, and then, with r²SCAN, the best at each charge that the defect held. A relaxation stops, often at its first step in the second functional, once it is predicted to gain under 4 meV more in the first or 8 meV in the second, and that gain is counted. One that runs out of steps may have up to 50 meV left. The size correction (after Kumagai and Oba) uses a static permittivity of 13 to 21 by axis. Of two sites it is on the one that is lowest at a charge of +1, by 0.51 eV in PBEsol. Its other charges were started only there, and on another site its levels may differ.", "Aligned by the mean electrostatic potential, HSE06's valence-band top lies 0.78 eV below r²SCAN's, and its conduction-band bottom 0.21 eV above r²SCAN's, whose gap is 4.83 eV with the supercell's settings. Unless it is said below, a deep level stays put while those edges move, so its depth changes by that edge's shift.", "The level (+1/−1) takes more than one electron at once (negative U), and there the charge 0 lies 0.12 eV higher with its electron self-trapped (and its self-interaction taken out).", "At a charge of +1, it has 7 O at 2.26 to 2.69 Å, where Ba had 8 O at 2.67 to 3.00 Å (of which 1 O is now 3.90 Å away), and lies 0.3 Å off the site, and 4 O atoms have moved 0.6 to 0.8 Å off their sites. At a charge of −1, it has 7 O at 2.23 to 2.51 Å, where Ba had 8 O at 2.67 to 3.00 Å (of which 1 O is now 4.11 Å away), and one O atom has moved 1.9 Å off its site.", "The following capture's numbers are only for information, and aren't settled, since one of its two states is never stable. At a charge of 0 the defect can capture a hole from the valence-band top, which frees 4.29 eV. The atoms then move, by 6.4 amu^½ Å in mass-weighted distance, and give 2.29 eV to phonons, so the emission peaks at 2.00 eV. Of that relaxation, 0.41 eV is the correction for the cell's size, mostly for the ions' polarisation beyond it. The motion and its forces are only those within the cell. By the forces that set off that motion, the phonons' mean energy is 41 meV, and so the Huang–Rhys factor is 55. That makes the band 0.72 eV wide at half its height in the cold, and 0.89 eV at 300 K. The two states' parabolas cross 0.44 eV up, which is the classical barrier to capture without light. Any error in HSE06's gap passes into these energies. This capture is at the level (+1/0), 4.29 eV above the valence-band top and 1.54 eV below the conduction-band bottom. That isn't among the levels above, since the state at a charge of 0 misses being stable by 0.12 eV where it comes nearest. In that state the electron traps itself. 32% of its orbital is on one Ge, with 44% in all on two O nearby. The Ge's 4 bonds to O, of 1.78 Å, lengthen by between 0.05 and 0.19 Å. The Ge moves 0.33 Å relative to those neighbours.", "At a charge of −1 at least one starting structure didn't settle, or rearranged the whole cell, and is left out. The 4f electrons of Ho are held in the core, so any band edge, level or trapping that they would bring is left out.", "With the Fermi level at the valence-band top, the formation energy is 1.45 eV at a charge of 0. By these runs that charge is never stable.", "O₂ is taken as no richer than at 1000 K and 1 bar, and all else is at 0 K. With the Fermi level less than 2.84 eV above the valence-band top, or less than 0.34 eV below the conduction-band bottom, its energy is below zero, so it would form until it had pushed the Fermi level back."]}, "run_times": {"this_property": ["Our DFT code, r²SCAN single point (28 atoms, 24 k-points): 15 s on 4 vCPUs (AMD EPYC).", "Our DFT code, HSE06 single point with band energies (28 atoms, 12 k-points, bands at 1 k-point): 2.2 min on 16 vCPUs (AMD EPYC).", "Our DFT code, r²SCAN single point with band energies (28 atoms, 40 k-points, bands at 4 k-points): 11 s on 16 vCPUs (AMD EPYC).", "Our DFT code, r²SCAN DFPT Γ-point phonons, permittivity and Born charges with their ground state (28 atoms, 24 k-points, further k-points of its own for the field's response): 2.0 min on 16 vCPUs (AMD EPYC).", "pydefect, finite-size charge corrections, 18 runs: 2 to 3 s each on 4 vCPUs (Intel Xeon), summing to 37 s.", "Its runs, timed or not, include those on the perfect crystal, and any on an element, but not those behind its hull of competing phases."]}}